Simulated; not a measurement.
{"formula": "C10H13BrO2", "space_group": "P2_1", "property": "Bader charges", "method": {"name": "r²SCAN+rVV10, with Bader's analysis of the density", "program": "our DFT code", "known_error": "In our tests on over 100 crystals, our DFT code's and VASP's mean charges of an element differed by 0.01 e in the median, and by about 0.3 e at most, in perchlorates, where our DFT code's match a calculation with all the electrons."}, "notes": ["Sites are numbered by element in the order of the structure's list, and are given only where an element's atoms differ by 0.05 e or more.", "A Bader charge is not an oxidation state: in a salt it's usually smaller, and in an alloy it also counts how the atoms share the space.", "Our own script averages the atoms' charges, and gives any maximum of the density on a bond between two like atoms of a non-metal or metalloid to those atoms.", "The remaining notes are on the crystal's structure and ground state.", "In a crystal of molecules, the gap in r²SCAN+rVV10 was typically 35 to 45% narrower than by G₀W₀ in our tests."], "structure": {"cell": {"a": 6.093, "b": 7.864, "c": 9.771, "beta": 92.62}, "sites": [["C", "2a", -0.002, 0, 0.2853], ["C", "2a", 0.0226, 0.3175, 0.3366], ["C", "2a", 0.0741, 0.0523, 0.0597], ["C", "2a", 0.1201, 0.5031, 0.8567], ["C", "2a", 0.1394, 0.1647, 0.28], ["C", "2a", 0.1308, 0.8347, 0.2948], ["C", "2a", 0.2401, 0.91, 0.0616], ["C", "2a", 0.2615, 0.8073, 0.1719], ["C", "2a", 0.3745, 0.1527, 0.3397], ["C", "2a", 0.3913, 0.8922, 0.9521], ["H", "2a", 0.0147, 0.3084, 0.4475], ["H", "2a", 0.0336, 0.0942, 0.9553], ["H", "2a", 0.0182, 0.7268, 0.3067], ["H", "2a", 0.1136, 0.5075, 0.6305], ["H", "2a", 0.1123, 0.4331, 0.3121], ["H", "2a", 0.1437, 0.828, 0.708], ["H", "2a", 0.1925, 0.3805, 0.8857], ["H", "2a", 0.2467, 0.6012, 0.8652], ["H", "2a", 0.2414, 0.8302, 0.3863], ["H", "2a", 0.3811, 0.7044, 0.1737], ["H", "2a", 0.4595, 0.2727, 0.3248], ["H", "2a", 0.4652, 0.0481, 0.2966], ["H", "2a", 0.508, 0.7846, 0.9622], ["O", "2a", 0.1649, 0.1964, 0.1338], ["O", "2a", 0.3984, -0.0106, 0.8544], ["Br", "2a", 0.3894, 0.1127, 0.539]], "relaxed_in": "r²SCAN+rVV10", "starting_structure": "a measured one from the Crystallography Open Database"}, "values": {"mean_charges_e": {"C": 0.17, "H": 0.05, "O": -1.12, "Br": -0.16}, "charges_of_unlike_sites_e": {"C1": 0.02, "C2": -0.02, "C3": 0.49, "C4": 0.0, "C5": 0.47, "C6": -0.01, "C7": -0.03, "C8": -0.1, "C9": -0.04, "C10": 0.96, "H1": 0.02, "H2": 0.06, "H3": 0.05, "H4": 0.03, "H5": 0.02, "H6": 0.04, "H7": 0.04, "H8": 0.01, "H9": 0.06, "H10": 0.12, "H11": 0.1, "H12": 0.06, "H13": 0.07, "O1": -1.05, "O2": -1.2}, "mean_basin_volumes_Å3": {"C": 8.3, "H": 6.3, "O": 16.0, "Br": 35.9}}, "ground_state": {"method": "r²SCAN+rVV10", "program": "our DFT code", "energy_above_hull_meV_per_atom": 193, "magnetic_order": "none"}, "notes_on_the_results": {"notes": ["The remaining notes are on the crystal's structure and ground state.", "Its volume ends 8% smaller than in the measured structure from which it began. The calculation leaves out thermal and zero-point expansion."]}, "run_times": {"this_property": ["Our DFT code, r²SCAN+rVV10 single point with Bader charges (52 atoms, 90 k-points): 32 s on 16 vCPUs (AMD EPYC)."]}}